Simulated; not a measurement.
{"formula": "PbWO4", "space_group": "P2_1/c", "property": "band gap under pressure", "method": {"name": "r²SCAN, from cells of slightly less and more volume with the shape and atoms relaxed, at 0 K", "program": "dft", "known_error": "In our tests of r²SCAN on nine mostly stiff crystals without moments, the gap's dE/d ln V was on average 1.0 eV from the measured one and its dE/dP 7 meV per GPa, though a soft crystal's error per GPa can be many times that."}, "notes": ["The slopes leave out spin–orbit coupling, which can change them.", "The remaining notes are on the crystal's structure and ground state.", "In a wide-gap oxide of Ti, V, Nb, Ta, Mo or W, the gap in r²SCAN is typically 0 to 15% below the measured edge of absorption, by our tests.", "With spin–orbit coupling a gap in r²SCAN is usually too narrow, so it needn't be nearer the real one than the gap without."], "caution": "Some of these results are doubtful; see the notes after them.", "values": {"gap_slope_with_pressure_meV_per_GPa": null, "gap_slope_with_log_volume_eV": null, "least_direct_gap_slope_with_log_volume_eV": null, "hydrostatic_bulk_modulus_GPa": 56.4}, "measured": ["Measured on PbWO4 (I41/a): bulk modulus 66 GPa (powder, equation of state fitted to measured pressure-volume data).", "Measured on PbWO4 (I41/a): bulk modulus 67 GPa."], "structure": {"cell": {"a": 5.628, "b": 4.973, "c": 13.663, "beta": 107.93}, "sites": [["Pb", "4e", 0.1742, 0.1951, 0.1507], ["W", "4e", 0.3835, 0.2486, 0.4229], ["O", "4e", 0.0889, 0.1135, 0.353], ["O", "4e", 0.2722, 0.5416, 0.4829], ["O", "4e", 0.396, 0.0566, 0.5621], ["O", "4e", 0.4556, 0.1083, 0.814]], "relaxed_in": "r²SCAN", "starting_structure": "a measured one from the Crystallography Open Database"}, "ground_state": {"method": "r²SCAN", "program": "dft", "energy_above_hull_meV_per_atom": 0, "band_gap_eV": 3.13, "band_gap_with_spin_orbit_eV": 2.98, "magnetic_order": "none"}, "notes_on_the_results": {"notes": ["With 2% less and more volume (steps of 0.02 in ln V), and the shape and atoms relaxed, the pressure changes by +1.19 and −1.06 GPa, which is a bulk modulus of 56.4 GPa. Each 1% of volume changes a by 0.52%, b by 0.25% and c by 0.36%, and the angles too.", "The r²SCAN gap changes by −26 meV when squeezed and by +37 meV when stretched. Those make no single slope. The squeezed side alone gives a dE/d ln V of 1.30 eV and the stretched side 1.87, and neither counts as a result.", "The least direct gap changes by −15 meV when squeezed and by +29 meV when stretched. Those make no single slope. The squeezed side alone gives a dE/d ln V of 0.73 eV and the stretched side 1.47, and neither counts as a result."]}, "run_times": {"this_property": ["r²SCAN relaxation in a fixed cell, 9 runs (24 atoms, 100 k-points): from 17 s (3 steps) to 43 s (7 steps) on 16 vCPUs, summing to 4.3 min.", "r²SCAN single point with band energies, 3 runs (24 atoms): from 11 s (32 k-points, bands at 40 k-points) to 13 s (24 k-points, bands at 55 k-points) on 16 vCPUs (AMD EPYC), summing to 35 s.", "Together these used 78 vCPU-minutes."]}}